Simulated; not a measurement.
{"material": "TaC on 3C-SiC(110)", "family": "contacts to silicon carbide", "design": {"semiconductor": "3C-SiC", "face": "(110)", "contact": "TaC"}, "name": "TaC on 3C-SiC(110)", "semiconductor": "3C-SiC", "semiconductor_face": "(110)", "contact": "TaC", "contact_structure": "rock salt", "contact_space_group": "Fm-3m", "spin": "none, so any magnetic order is left out", "terminating_element": null, "segregated_element": null, "method": "Periodic cells of alternating semiconductor and contact, each with two interfaces and its own orientation of the contact, which takes the strain. The learned potential PET-MAD chose each cell's endings and arrangement. Our DFT code then relaxed all but the semiconductor's middle in r²SCAN (PAW, 480 eV). A barrier joins r²SCAN's Fermi level to the bulk's HSE06 band edges through the electrostatic potential in that middle, with spin–orbit coupling in the valence edge. It and the interface energy are means of the cell's two interfaces. The interface energy is against the bulk semiconductor and the strained contact, whose strain energy is the learned potential's, at the chemical potentials given, which are in the middle of any range that is left free, and against the pure element for any added atoms. That with no reservoir has each cell at the potentials that favour it least, of those that the two crystals allow. A relaxation has settled once its forces are under 0.12 eV/Å and the next step promises under 0.03 eV, or once they are under 0.35 eV/Å and two steps have gained under 0.03 eV.", "check_against_measurements": {"summary": "This method failed its comparison with measurements on such contacts. Against 8 published barriers of cleanly laid or reacted contacts on bare 6H-SiC, it was 0.39 eV off (root mean square), and 0.18 eV too high on average. Seven more, on oxygen-covered 3C-SiC, were 0.71 eV too low. Over all 15, the difference between two contacts was 0.51 eV off, which is worse than the 0.41 eV of predicting none, and had the right sign in only 12 of 23 pairs that differ by 0.2 eV or more. Most compounds, and interface energies, are unchecked. The calculated gaps are 0.11 to 0.14 eV under the measured ones in Hara's thesis (Kyoto University). So these values are this method's, and aren't known to be a real contact's.", "properties": {}}, "notes": ["with one cell, the barrier is that of the arrangement found, and another search could give a different one", "every interface is clean and at 0 K; the search lets the outer 3 to 4 Å of each crystal mix, which for a reactive metal can take up most or all of the contact, as that may be only 11 Å thick", "the search is short and can miss the lowest arrangement, and the barriers have no image lowering or band bending", "the k-mesh is shifted to leave out the zone's centre, so states at a band's very edge aren't sampled; a negative barrier means that the Fermi level lies in the band, and its size is rough", "VASP supplied the band edges' small steps from the k-mesh to the true extrema, and the spin–orbit shift"], "electron_barrier_eV": 0.34, "hole_barrier_eV": 1.88, "hse06_band_gap_eV": 2.22, "interface_energy_J_per_m2": 2.06, "interface_energy_with_no_reservoir_J_per_m2": 2.06, "values_are": "means over the cells", "cells_without_a_result": 0, "barrier_standard_error_eV": 0.27, "barrier_standard_error_is": "from the 0.27 eV by which such a contact's cells usually scatter", "chemical_potentials_against_the_elements_eV": {"Si": -0.36, "C": -0.36, "Ta": -1.13}, "cells": [{"contact_face": "(110)", "contact_strains_percent": [-2.4, -2.4], "area_angstrom2": 26.8, "formula": "C40Si24Ta16", "electron_barrier_eV": 0.34, "hole_barrier_eV": 1.88, "interface_energy_J_per_m2": 2.06, "k_mesh": [6, 6, 1], "largest_force_eV_per_angstrom": 0.023, "relaxation_settled": true, "thickest_mixed_layer_angstrom": 0.0, "contact_atoms": 32, "contact_atoms_over_3.6_angstrom_from_the_semiconductors": 20, "structure_from_the_learned_potential": {"lattice_angstrom": [[3.079, 4.354, 0.0], [-3.079, 4.354, 0.0], [-0.004, 0.001, 31.723]], "species": ["C", "C", "Ta", "Ta", "Ta", "Ta", "C", "C", "Ta", "Ta", "C", "C", "C", "C", "Si", "Si", "Si", "Si", "C", "C", "Si", "C", "Si", "C", "Si", "C", "Si", "C", "Si", "C", "Si", "C", "Si", "C", "Si", "C", "Si", "C", "Si", "C", "Si", "C", "Si", "C", "Si", "C", "Si", "C", "Si", "C", "Si", "C", "C", "C", "Si", "Si", "Si", "Si", "C", "C", "C", "C", "Ta", "Ta", "C", "C", "Ta", "Ta", "Ta", "Ta", "C", "C", "C", "C", "Ta", "Ta", "C", "C", "Ta", "Ta"], "cartesian_positions_angstrom": [[1.537, 5.954, -13.473], [-1.541, 5.954, -13.473], [-1.54, 3.774, -13.412], [1.538, 3.774, -13.412], [-0.003, 5.949, -11.848], [-0.003, 1.595, -11.848], [-0.003, 3.773, -11.836], [-0.003, 8.126, -11.836], [-1.544, 3.82, -10.359], [1.535, 3.82, -10.359], [-1.543, 5.927, -10.188], [1.536, 5.927, -10.188], [-0.001, 7.646, -8.495], [-0.001, 3.293, -8.495], [-1.54, 6.498, -8.425], [1.539, 6.498, -8.425], [0.002, -0.01, -6.948], [0.002, 4.343, -6.948], [1.541, 5.426, -6.913], [-1.538, 5.427, -6.913], [-1.538, 6.534, -5.378], [0.001, 7.621, -5.396], [-1.538, 2.18, -5.378], [0.001, 3.266, -5.395], [-3.079, 4.354, -3.848], [-1.539, 5.442, -3.848], [0.0, 4.354, -3.848], [1.539, 5.442, -3.848], [-1.539, 6.531, -2.309], [0.0, 7.619, -2.309], [-1.539, 2.177, -2.309], [0.0, 3.265, -2.309], [-3.079, 4.354, -0.77], [-1.539, 5.442, -0.77], [0.0, 4.354, -0.77], [1.539, 5.442, -0.77], [-1.539, 6.531, 0.77], [0.0, 7.619, 0.77], [-1.539, 2.177, 0.77], [0.0, 3.265, 0.77], [-3.079, 4.354, 2.309], [-1.539, 5.442, 2.309], [0.0, 4.354, 2.309], [1.539, 5.442, 2.309], [-1.539, 6.531, 3.848], [0.0, 7.619, 3.848], [-1.539, 2.177, 3.848], [0.0, 3.265, 3.848], [-3.079, 4.356, 5.379], [-1.539, 5.442, 5.394], [0.0, 4.356, 5.379], [1.539, 5.442, 5.394], [0.0, 7.601, 6.911], [0.0, 3.247, 6.911], [1.54, 2.165, 6.949], [-1.538, 2.165, 6.949], [0.001, 8.673, 8.425], [0.002, 4.32, 8.425], [-1.538, 5.465, 8.492], [1.541, 5.466, 8.492], [-0.005, 8.107, 10.19], [-0.005, 3.753, 10.19], [-0.008, 1.644, 10.359], [-0.008, 5.998, 10.359], [1.534, 5.95, 11.834], [-1.544, 5.95, 11.834], [-1.546, 3.772, 11.843], [1.532, 3.772, 11.843], [-0.003, 1.601, 13.41], [-0.003, 5.955, 13.41], [-0.005, 8.135, 13.471], [-0.005, 3.781, 13.471], [1.534, 5.96, 15.056], [-1.544, 5.96, 15.056], [1.535, 3.783, 15.047], [-1.544, 3.783, 15.047], [-0.005, 3.783, 16.666], [-0.005, 8.137, 16.666], [-0.004, 1.606, 16.675], [-0.004, 5.96, 16.675]]}, "structure_relaxed_in_r2scan": {"lattice_angstrom": [[3.079, 4.354, 0.0], [-3.079, 4.354, 0.0], [-0.001, -0.0, 31.696]], "species": ["C", "C", "Ta", "Ta", "Ta", "Ta", "C", "C", "Ta", "Ta", "C", "C", "C", "C", "Si", "Si", "Si", "Si", "C", "C", "Si", "C", "Si", "C", "Si", "C", "Si", "C", "Si", "C", "Si", "C", "Si", "C", "Si", "C", "Si", "C", "Si", "C", "Si", "C", "Si", "C", "Si", "C", "Si", "C", "Si", "C", "Si", "C", "C", "C", "Si", "Si", "Si", "Si", "C", "C", "C", "C", "Ta", "Ta", "C", "C", "Ta", "Ta", "Ta", "Ta", "C", "C", "C", "C", "Ta", "Ta", "C", "C", "Ta", "Ta"], "cartesian_positions_angstrom": [[1.54, 5.965, -13.45], [-1.539, 5.965, -13.45], [-1.539, 3.784, -13.407], [1.54, 3.784, -13.407], [0.0, 5.959, -11.837], [0.0, 1.605, -11.837], [0.0, 3.792, -11.852], [0.0, 8.146, -11.852], [-1.539, 3.807, -10.346], [1.54, 3.807, -10.346], [-1.539, 5.926, -10.201], [1.54, 5.926, -10.201], [0.0, 7.64, -8.478], [0.0, 3.286, -8.478], [-1.539, 6.502, -8.419], [1.539, 6.502, -8.419], [0.0, -0.007, -6.946], [-0.0, 4.347, -6.946], [1.54, 5.427, -6.913], [-1.539, 5.427, -6.911], [-1.54, 6.537, -5.381], [0.0, 7.62, -5.39], [-1.539, 2.182, -5.382], [-0.001, 3.267, -5.39], [-3.079, 4.354, -3.848], [-1.539, 5.442, -3.848], [0.0, 4.354, -3.848], [1.539, 5.442, -3.848], [-1.539, 6.531, -2.309], [0.0, 7.619, -2.309], [-1.539, 2.177, -2.309], [0.0, 3.265, -2.309], [-3.079, 4.354, -0.77], [-1.539, 5.442, -0.77], [0.0, 4.354, -0.77], [1.539, 5.442, -0.77], [-1.539, 6.531, 0.77], [0.0, 7.619, 0.77], [-1.539, 2.177, 0.77], [0.0, 3.265, 0.77], [-3.079, 4.354, 2.309], [-1.539, 5.442, 2.309], [0.0, 4.354, 2.309], [1.539, 5.442, 2.309], [-1.539, 6.531, 3.848], [0.0, 7.619, 3.848], [-1.539, 2.177, 3.848], [0.0, 3.265, 3.848], [-3.078, 4.36, 5.381], [-1.539, 5.444, 5.39], [0.0, 4.36, 5.381], [1.54, 5.444, 5.39], [0.0, 7.604, 6.912], [0.0, 3.25, 6.912], [1.54, 2.17, 6.946], [-1.539, 2.17, 6.946], [0.0, 8.679, 8.419], [0.0, 4.325, 8.419], [-1.539, 5.463, 8.478], [1.54, 5.462, 8.478], [0.0, 8.103, 10.201], [0.0, 3.75, 10.201], [-0.0, 1.63, 10.346], [-0.0, 5.984, 10.346], [1.539, 5.969, 11.852], [-1.54, 5.969, 11.852], [-1.539, 3.782, 11.837], [1.539, 3.782, 11.837], [-0.0, 1.607, 13.406], [-0.0, 5.961, 13.407], [-0.0, 8.141, 13.45], [-0.0, 3.788, 13.45], [1.539, 5.963, 15.032], [-1.54, 5.963, 15.032], [1.539, 3.787, 15.03], [-1.54, 3.787, 15.03], [-0.0, 3.786, 16.664], [-0.0, 8.14, 16.664], [-0.0, 1.611, 16.667], [-0.0, 5.964, 16.667]]}}], "run_times": ["structure search with the learned potential PET-MAD, 2 runs (80 to 130 atoms): 336 to 821 s each on 16 vCPUs (AMD EPYC, Intel Xeon).", "r²SCAN relaxation in our DFT code (80 atoms): 73 s on 16 vCPUs (AMD EPYC).", "r²SCAN single point in our DFT code (80 atoms): 83 s on 16 vCPUs (AMD EPYC)."]}